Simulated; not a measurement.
{"formula": "AlNSCl3", "space_group": "P2_1/c", "property": "Bader charges", "method": {"name": "r²SCAN+rVV10, with Bader's analysis of the density", "program": "our DFT code", "known_error": "In our tests on over 100 crystals, our DFT code's and VASP's mean charges of an element differed by 0.01 e in the median, and by about 0.3 e at most, in perchlorates, where our DFT code's match a calculation with all the electrons."}, "notes": ["A Bader charge is not an oxidation state: in a salt it's usually smaller, and in an alloy it also counts how the atoms share the space.", "Our own script averages the atoms' charges, and gives any maximum of the density on a bond between two like atoms of a non-metal or metalloid to those atoms.", "The remaining notes are on the crystal's structure and ground state.", "In a crystal of molecules, the gap in r²SCAN+rVV10 was typically 35 to 45% narrower than by G₀W₀ in our tests."], "values": {"mean_charges_e": {"Al": 2.48, "N": -1.57, "S": 1.46, "Cl": -0.79}, "mean_basin_volumes_Å3": {"Al": 4.4, "N": 14.3, "S": 18.9, "Cl": 34.0}}, "structure": {"cell": {"a": 7.264, "b": 9.389, "c": 9.314, "beta": 117.49}, "sites": [["Al", "4e", 0.2609, 0.1318, 0.1606], ["N", "4e", 0.3958, 0.0439, 0.0463], ["S", "4e", 0.3488, 0.5351, 0.3744], ["Cl", "4e", 0.0872, 0.5271, 0.7086], ["Cl", "4e", 0.1095, 0.18, 0.5439], ["Cl", "4e", 0.4524, 0.6726, 0.1277]], "relaxed_in": "r²SCAN+rVV10", "starting_structure": "a calculated one from the Materials Cloud three-dimensional crystals database, as copied in the data set Massive Atomic Diversity"}, "ground_state": {"method": "r²SCAN+rVV10", "program": "our DFT code", "energy_above_hull_meV_per_atom": 180, "magnetic_order": "none"}, "run_times": {"this_property": ["Our DFT code, r²SCAN+rVV10 single point with Bader charges (24 atoms, 72 k-points): 32 s on 16 vCPUs (Intel Xeon)."]}}